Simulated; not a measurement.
{"formula": "Cs3Nb2Cl9", "space_group": "P6_3/mmc", "property": "altermagnetism and spin splitting", "method": {"name": "r²SCAN+rVV10", "program": "dft", "known_error": "Its classing of a given order agreed with a second analysis for all 137 antiferromagnets in our tests, so it is as sure as the calculated order and structure."}, "notes": ["The remaining notes are on the crystal's structure and ground state.", "Without a U, the gap in r²SCAN+rVV10 of a compound with moments on an open d shell can be several times too narrow.", "r²SCAN+rVV10 can choose the wrong magnetic order, or give one to a crystal that really has none."], "values": {"is_altermagnet": false, "largest_spin_moment_within_a_sphere_μB": 0.55}, "structure": {"cell": {"a": 7.352, "c": 17.286}, "sites": [["Cs", "2b", 0, 0, 0.25], ["Cs", "4f", "1/3", "2/3", 0.0753], ["Nb", "4f", "1/3", "2/3", 0.6736], ["Cl", "6h", 0.4959, 0.9918, 0.25], ["Cl", "12k", 0.1747, 0.3494, 0.5943]], "relaxed_in": "r²SCAN+rVV10", "starting_structure": "a calculated one from the Materials Cloud three-dimensional crystals database, as copied in the data set Massive Atomic Diversity"}, "ground_state": {"method": "r²SCAN+rVV10", "program": "dft", "energy_above_hull_meV_per_atom": 0, "magnetic_order": "antiferromagnetic"}, "notes_on_the_results": {"notes": ["In the calculated order, spins are parallel out to 2.64 Å, and opposed in 2/3 of the Nb–Nb pairs at 7.35 Å and in 2/3 at 7.81 Å. The real crystal's pattern can be another.", "It isn't an altermagnet, since a translation takes one spin's atoms to the other's, which makes the two spins' bands the same at every k-point. None of the orders that were searched is one."]}}